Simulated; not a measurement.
{"formula": "Y3CSb", "space_group": "Cmcm", "property": "magnetic ground state among collinear orders", "method": {"name": "r²SCAN", "program": "dft", "known_error": "On metals with no moment on V to Ni or in an f shell in our tests, it told rightly whether a magnet has a net moment or is an antiferromagnet in 4 of 7, gave moments to 7 of 18 that have no magnetic order, and made weak magnets' moments several times too large. Its competing phases and elements may have used any of our builds. Put on one zero, their energies agreed within 0.13 meV per atom in nine of ten, but about one magnetic run in fifty ended in another state."}, "notes": ["The moments are spins alone, and a site's is that within a sphere whose radius is about 0.4 of its atom's shortest bond.", "A label such as Y1 counts that element's sites, in the structure's order.", "The values leave out spin–orbit coupling.", "r²SCAN can give a metal moments that are too large, or that the real one lacks, and can choose the wrong order."], "caution": "Some of these results are doubtful; see the notes after them.", "values": {"magnetic_order": "antiferromagnetic", "kind_of_order_is_decided_in_this_method": true, "net_moment_μB_per_formula_unit": 0.0, "site_moments_μB": {"Y1": [0.08, -0.08], "Y2": [0.07, -0.07]}, "list_of_orders": [{"order": "the ground state's order", "energy_meV_per_magnetic_atom": -4.9}, {"order": "parallel spins", "energy_meV_per_magnetic_atom": 0}, {"order": "no moments", "energy_meV_per_magnetic_atom": 25}]}, "structure": {"cell": {"a": 3.887, "b": 12.644, "c": 9.631}, "sites": [["Y", "4c", 0, 0.052, 0.25], ["Y", "8f", 0, 0.3765, 0.0494], ["C", "4a", 0, 0, 0], ["Sb", "4c", 0, 0.7474, 0.25]], "relaxed_in": "r²SCAN", "starting_structure": "a calculated one from the Open Quantum Materials Database"}, "ground_state": {"method": "r²SCAN", "program": "dft", "energy_above_hull_meV_per_atom": 0}, "notes_on_the_results": {"notes": ["By their coarse meshes of k-points, the list's energies can be several meV off.", "Spins are parallel out to 3.59 Å, and opposed in 2/3 of the Y2–Y2 pairs at 3.86 Å and in none of the Y1–Y1 pairs at 3.89 Å.", "This is the lowest state found from eight collinear starts. The list's distances and energies, per Y, are from rougher runs with fewer k-points, on the structure relaxed from parallel spins. With the two compared states relaxed and with the full k-points, this state lies 5.9 meV per Y below parallel spins. Most of the moment lies outside the spheres of the atoms that count as magnetic, so these energies aren't couplings between those atoms' spins."]}}